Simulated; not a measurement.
{"formula": "CeCd3P3", "space_group": "P6_3/mmc", "property": "relaxed structure and formation energy", "method": {"name": "r²SCAN", "program": "dft", "known_error": "On compounds other than oxides and halides in our tests, it missed measured formation enthalpies by 0.06 eV per atom and volumes by 1.6% on average. Its competing phases and elements may have used any of our builds. Put on one zero, their energies agreed within 0.13 meV per atom in nine of ten, but about one magnetic run in fifty ended in another state."}, "notes": ["A learned potential took the relaxation's first steps, and DFT finished it. No distortion of lower symmetry was looked for, except any that an order of spins or orbitals brings, so the crystal may be unstable against one.", "The hull is built from a list of measured and predicted phases of these elements, in the same method. Most of those were relaxed by a learned potential and then loosely by DFT, which in a few left the potential's cell as it was.", "A label such as Cd1 counts that element's sites, in the structure's order.", "The formation energy is relative to fcc Ce, hcp Cd and black P (measured enthalpies usually start from red P or else from white P, which lies higher).", "Our list of phases has no other structure of this formula, so none was compared.", "r²SCAN leaves the 4f electron of trivalent Ce at the Fermi level, which can make an insulator a metal. A partly filled 4f shell has several states in r²SCAN, and a calculation can end in one that is up to 0.1 eV per atom above the lowest.", "Its gap is called direct or indirect in the zone of the magnetic cell, which is twice as large as the crystal's primitive cell and folds its bands.", "In our tests on intermetallic compounds and pnictides of trivalent Ce, HSE06 narrowed the gap in over a third, and widened it in most others. So the gap in r²SCAN can be too wide as well as too narrow.", "r²SCAN can choose the wrong magnetic order, or give one to a crystal that really has none.", "The moment on Ce is the spin alone, without the orbital moment, which opposes the spin and is usually larger."], "caution": "Some of these results are doubtful; see the notes after them.", "structure": {"cell": {"a": 4.296, "c": 21.093}, "sites": [["Ce", "2a", 0, 0, 0], ["Cd", "2c", "1/3", "2/3", 0.25], ["Cd", "4f", "1/3", "2/3", 0.6271], ["P", "2d", "1/3", "2/3", 0.75], ["P", "4f", "1/3", "2/3", 0.0782]], "relaxed_in": "r²SCAN", "before_relaxation": {"source": "a calculated one, made by putting other elements into a structure from the Materials Project or the Crystallography Open Database and relaxing it with the learned potential PET-OMat", "space_group": "P6_3/mmc", "cell": {"a": 4.316, "c": 21.119}, "sites": [["Ce", "2a", 0, 0, 0], ["Cd", "2c", "1/3", "2/3", 0.25], ["Cd", "4f", "1/3", "2/3", 0.6255], ["P", "2d", "1/3", "2/3", 0.75], ["P", "4f", "1/3", "2/3", 0.0754]]}}, "values": {"formation_energy_eV_per_atom": -0.653, "energy_above_hull_meV_per_atom": 0, "cohesive_energy_eV_per_atom": 3.13, "band_gap_eV": 0.83, "gap_is_direct": true, "least_direct_gap_eV": 0.83, "density_g_per_cm3": 5.62, "volume_Å3_per_atom": 24.08, "magnetic_order": "antiferromagnetic", "kind_of_order_is_decided_in_this_method": false, "net_moment_μB_per_formula_unit": 0.0, "dimensions_of_bonding": 3, "is_polar": false, "nearest_neighbours_Å": {"Cd–P": 2.48, "Ce–P": 2.98}, "neighbours": {"Ce": "6 P at 2.98 Å [CeP₆ octahedron]", "Cd1": "3 P at 2.48 Å [CdP₃ trigonal plane]", "Cd2": "4 P (1 at 2.59 and 3 at 2.69 Å) [CdP₄ tetrahedron, angles 106 to 113°]", "P1": "5 Cd (3 at 2.48 and 2 at 2.59 Å)", "P2": "3 Cd at 2.69 Å and 3 Ce at 2.98 Å"}, "shortest_distances_of_other_pairs_Å": {"Cd–Cd": 3.59, "Ce–Cd": 3.65}, "lowest_mixture_of_other_formulas": [{"formula": "Cd3P2", "space_group": "P4_2/nmc", "share_of_atoms": 0.714, "formation_energy_eV_per_atom": -0.15, "structure_is_from": "the Materials Project"}, {"formula": "CeP", "space_group": "Fm-3m", "share_of_atoms": 0.286, "formation_energy_eV_per_atom": -1.767, "structure_is_from": "the Materials Project"}], "energy_above_that_mixture_meV_per_atom": -40}, "measured": ["Measured: band gap 0.75 eV (hexagonal ScAl3C3-type, powder, diffuse reflectance)."], "notes_on_the_results": {"notes": ["Through its 6 P, Ce shares edges with 6 Ce and 6 Cd, and corners with 6 Cd. Through its 3 P, Cd1 shares corners with 12 Cd (Cd–P–Cd 90 to 120°). Through its 4 P, Cd2 shares edges with 3 Ce, and corners with 3 Ce and 10 Cd (Cd–P–Cd 90 to 180°).", "The relaxed crystal is itself among the listed phases, one built by analogy with a form of PrCd₃P₃.", "The magnetic order is undecided, since the lowest states are too close to rank with confidence.", "The gap depends on the order: in r²SCAN and on the same k-points, another state, with a net moment of 1.0 μB per formula unit, has a gap that is 0.08 eV narrower."]}, "run_times": {"relaxation_and_ground_state": ["The learned potential PET-MAD, first guess at the structure, which DFT may not use (14 atoms): 21 s on 4 vCPUs (AMD EPYC).", "r²SCAN single point, 6 runs (14 atoms, spin-polarised): from 68 s (54 k-points) to 3.0 min (162 k-points) on 4 vCPUs (Intel Xeon), summing to 10 min.", "r²SCAN single point, 6 runs (spin-polarised): from 27 s (28 atoms, 49 k-points, light settings) to 5.2 min (28 atoms, 144 k-points) on 16 vCPUs (Intel Xeon), summing to 9.9 min.", "r²SCAN relaxation (14 atoms, 98 k-points, spin-polarised, 6 steps): 16 s on 16 vCPUs (Intel Xeon).", "r²SCAN single point (14 atoms, 98 k-points, light settings): 16 s on 4 vCPUs (Intel Xeon).", "r²SCAN single point, 2 runs (56 atoms, spin-polarised): 1.8 min (24 k-points, light settings) and 8.5 min (72 k-points) on 16 vCPUs (Intel Xeon).", "r²SCAN single point with band energies, 2 runs (28 atoms, 144 k-points, spin-polarised): 3.8 min (bands at 42 k-points) and 5.8 min (bands at 66 k-points) on 16 vCPUs (Intel Xeon).", "Together these used 8.7 vCPU-hours."]}}